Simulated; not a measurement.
{"formula": "LaNiO2", "space_group": "P4/mmm", "property": "relaxed structure and ground state", "method": {"name": "PBE+D3", "program": "dft", "in_general": "The crystal is relaxed with density functional theory in a plane-wave PAW code, using PBE+D3, with spin. That is PBE, a GGA functional, with the D3(BJ) correction for dispersion forces. DFT starts from a learned potential's guess (PET-MAD or PET-OMat) where that lies near the starting structure, and from the starting structure too where the guess goes far. A few collinear magnetic orders are tried wherever a moment survives, and the relaxation keeps the starting symmetry unless such an order lowers it. All this is at 0 K, for perfectly ordered crystals, without zero-point energy, spin–orbit coupling or a Hubbard U.", "caveats": ["The ground state's runs didn't search the filling of the open d or f shell, so a state of lower energy, perhaps with a gap, may have been missed."]}, "structure": {"cell": {"a": 3.934, "c": 3.35}, "sites": [["La", "1a", 0, 0, 0], ["Ni", "1d", 0.5, 0.5, 0.5], ["O", "2e", 0, 0.5, 0.5]], "relaxed_in": "PBE+D3", "starting_structure": "a calculated one from the Materials Project", "before_relaxation": {"space_group": "P4/mmm", "cell": {"a": 4.002, "c": 3.339}, "sites": [["La", "1a", 0, 0, 0], ["Ni", "1d", 0.5, 0.5, 0.5], ["O", "2e", 0, 0.5, 0.5]]}}, "values": {"volume_Å3_per_atom": 12.96, "density_g_per_cm3": 7.35, "formation_energy_eV_per_atom": -2.215, "band_gap_eV": 0.0, "magnetic_order": "antiferromagnetic", "net_spin_moment_μB_per_formula_unit": 0.0, "largest_atomic_spin_moment_μB": 0.65}, "notes_on_the_results": {"notes": ["Relaxed LaNiO₂: space group P4/mmm, 4 atoms in the primitive cell, 12.96 Å³ per atom, 7.35 g/cm³", "Neighbours: La has 8 O at 2.58 Å and 8 Ni at 3.25 Å [LaO₈ cube]. Ni has 4 O at 1.97 Å and 8 La at 3.25 Å. O has 2 Ni at 1.97 Å (180° apart) and 4 La at 2.58 Å. The shortest La–La distance is 3.35 Å and Ni–Ni 3.35 Å.", "Formation energy: −2.215 eV per atom, from double hcp La (space group P6_3/mmc), ferromagnetic fcc Ni (space group Fm-3m) and O₂ molecules.", "Magnetism: antiferromagnetic, with no net moment. Spins are parallel out to 3.35 Å, and opposed in all of the Ni–Ni pairs at 3.93 Å and in all at 5.17 Å. The spins form alternating (110) layers, 2.8 Å apart. The pairs that O bridges at over 140° are Ni–O–Ni at 3.93 Å (180°), all opposed. The moments within atomic spheres, whose radii are about 0.4 of each atom's shortest bond and so grow with it, are Ni ±0.65 μB.", "This is the lowest state found from nine collinear starts. On the structure relaxed from parallel spins, rougher runs with fewer k-points give the states these energies in meV per Ni, by the share of Ni–Ni pairs that are opposed: this order (none at 3.36 Å and all at 3.92 Å), −65; all at 3.36 Å and all at 3.92 Å, −57; half at 3.36 Å and all at 3.92 Å, −56; no moments, −12.2; parallel (0.3 μB on Ni), 0. With each relaxed and with the full k-points, this state lies 59 meV per Ni below parallel spins. The list leaves out further states, from +0.3 up.", "Band gap (PBE+D3): none, as the valence and conduction bands overlap, by at least 0.42 eV. The density of states at the Fermi level, averaged over about 0.1 eV, is 0.14 per eV per atom."]}, "run_times": {"this_calculation": ["PBE+D3 single point, 13 runs: from 2 s (4 atoms, 360 k-points, light settings) to 24 s (8 atoms, 882 k-points, spin-polarised) on 4 vCPUs, summing to 1.8 min.", "PBE+D3 relaxation, 4 runs (spin-polarised): from 12 s (4 atoms, 686 k-points, 5 steps) to 21 s (8 atoms, 350 k-points, 6 steps) on 4 vCPUs (Intel Xeon), summing to 72 s.", "PBE+D3 relaxation, 5 runs (spin-polarised): from 9 s (8 atoms, 882 k-points, 4 steps) to 31 s (4 atoms, 4,056 k-points, 5 steps) on 16 vCPUs, summing to 1.7 min.", "PBE+D3 single point with band energies, 2 runs (8 atoms, 882 k-points, spin-polarised): 13 s (bands at 213 k-points) and 20 s (bands at 636 k-points) on 16 vCPUs (Intel Xeon).", "PBE+D3 single point with band energies, 2 runs (8 atoms, 882 k-points, spin-polarised): 19 s (bands at 28 k-points) and 22 s (bands at 17 k-points) on 4 vCPUs (Intel Xeon).", "s-dftd3, D3 dispersion energies at several volumes (4 atoms): 1 s on 4 vCPUs (Intel Xeon).", "Together these used 51 vCPU-minutes."]}}